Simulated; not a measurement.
{"formula": "Ba3Cu2Cd2Sb4", "space_group": "P-3m1", "property": "orbital make-up of the electronic states", "method": {"name": "r²SCAN+rVV10, with Löwdin's projections of the states", "program": "our DFT code", "known_error": "In our tests on 61 crystals, our DFT code and VASP agreed within 0.05 eV on a centre and 1 point on a share nine times in ten, but another choice of orbitals often changes a share by 10 to 60% of itself, and typically moves a centre by 0.1 eV, or by 0.3 for an early metal's d and 0.7 for a metal's p."}, "notes": ["Our DFT code projects the states on free atoms' orbitals, made orthogonal by Löwdin's method, and our own script averages over energy, so counts and shares are approximate.", "A shell's centre is the mean energy of the middle 80% of its filled states, over all its element's atoms, and its marks are the means around their 10% and 90% points. Its count includes its share of the bonds, so a formally empty shell has one too.", "In our tests against measurement (in arXiv:1505.05245 and arXiv:2007.11150), r²SCAN put the d states of Zn and Cd 1.6 to 3.2 eV too high.", "Energies are from the valence-band top, and states are counted down to −12 eV, or −17 for Ba 5p, Cd 4d, Sb 5s and Sb 5p. A shell may have gaps between its marks, so its centre is a mean and needn't be a level. Weight in a distant band can pull a mark far out, and the centre too.", "The shares of the highest filled and the lowest empty state are means over any states that are degenerate with them. Those within 0.3 eV can differ, since a flatter band nearby can outweigh that state.", "The rest of the states lies in shells that aren't named, such as most elements' outer s, or in no orbital, as between the atoms. Most metals' empty p shells aren't projected on, so their neighbours' counts and shares take in part of that weight.", "The empty d shell of Ba is projected on for the shares, and not for the counts.", "The d shell of Ba is wide enough to take in part of the neighbours' states, so its weight in the filled states can be too high.", "These states are calculated without spin–orbit coupling, which would split Ba 5p and Sb 5p, and could mix or swap the make-up of the band edges.", "The remaining notes are on the crystal's structure and ground state.", "The ground state's two gaps alone don't show whether spin–orbit coupling has inverted the bands.", "With spin–orbit coupling a gap in r²SCAN+rVV10 is usually too narrow, unless the bands are inverted, so it needn't be nearer the real one than the gap without."], "caution": "The crystal's structure or ground state is in some doubt; see the notes after the results.", "values": {"filled_shells": {"Ba 5p": {"electrons_per_atom": 6.0, "centre_eV": -13.96, "lower_mark_eV": -14.1, "upper_mark_eV": -13.5}, "Cu 3d": {"electrons_per_atom": 9.9, "centre_eV": -2.84, "lower_mark_eV": -3.4, "upper_mark_eV": -2.0}, "Cd 4d": {"electrons_per_atom": 10.0, "centre_eV": -9.35, "lower_mark_eV": -9.9, "upper_mark_eV": -8.8}, "Sb 5s": {"electrons_per_atom": 1.8, "centre_eV": -9.4, "lower_mark_eV": -10.6, "upper_mark_eV": -6.5}, "Sb 5p": {"electrons_per_atom": 4.7, "centre_eV": -2.47, "lower_mark_eV": -4.8, "upper_mark_eV": -1.1}}, "shares_within_0.3_eV_of_the_valence_band_top_percent": {"Sb 5p": 67, "Cu 3d": 17, "Ba 5d": 9, "the rest": 6}, "shares_within_0.3_eV_of_the_conduction_band_bottom_percent": {"Ba 5d": 72, "Sb 5p": 6, "Cu 3d": 2, "Sb 5s": 1, "the rest": 19}, "shares_of_the_highest_filled_state_percent": {"Sb 5p": 74, "Cu 3d": 16, "Ba 5d": 2, "Cd 4d": 1, "the rest": 7}, "shares_of_the_lowest_empty_state_percent": {"Ba 5d": 73, "Sb 5p": 4, "the rest": 22}}, "structure": {"cell": {"a": 4.671, "c": 17.564}, "sites": [["Ba", "1a", 0, 0, 0], ["Ba", "2c", 0, 0, 0.2659], ["Cu", "2d", "1/3", "2/3", 0.1339], ["Cd", "2d", "1/3", "2/3", 0.559], ["Sb", "2d", "1/3", "2/3", 0.3891], ["Sb", "2d", "1/3", "2/3", 0.8671]], "relaxed_in": "r²SCAN+rVV10", "starting_structure": "a calculated one, made by putting other elements into a structure from the Materials Project or the Crystallography Open Database and relaxing it with the learned potential PET-OMat"}, "ground_state": {"method": "r²SCAN+rVV10", "program": "our DFT code", "energy_above_hull_meV_per_atom": 31, "magnetic_order": "none"}, "notes_on_the_results": {"notes": ["The highest energy at which Ba 5p holds most of the states is −13.72 eV, and the next band begins 3.05 eV above that.", "The remaining notes are on the crystal's structure and ground state.", "In r²SCAN+rVV10, a gap as narrow as this crystal's is often half the real one, or less."]}, "run_times": {"this_property": ["Our DFT code, r²SCAN+rVV10 single point with density of states, 2 runs (11 atoms, 147 k-points, 784-point k-mesh for the density of states): 37 to 49 s each on 16 vCPUs (Intel Xeon).", "Of these, the runs added for the analysis of the shells (methods run: r²SCAN+rVV10) used 9.9 vCPU-minutes.", "Of these, the runs added for the analysis of the band edges (methods run: r²SCAN+rVV10) used 13 vCPU-minutes.", "A calculation may also rest on runs that weren't added for it."]}}